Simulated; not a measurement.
{"formula": "DyVB4", "space_group": "Pbam", "property": "electric field gradients and quadrupole couplings", "method": {"name": "r²SCAN", "program": "our DFT code", "known_error": "In our tests on 74 crystals, 83 quadrupole couplings of various elements lay typically 10% from the measured ones, and within 25% four times in five, though small ones can be far off."}, "notes": ["The gradients are for atoms at rest. Vzz is the tensor's principal value of largest size. A coupling is the size of eQVzz/h, for the isotope's tabulated quadrupole moment Q (Stone, IAEA, INDC(NDS)-0833, 2021). A site's number counts its element's sites in the structure's order.", "In our tests on five metals of lanthanides with 4f in the core, each relaxed in both codes, our DFT code's and VASP's gradients at atoms other than the lanthanide and Pt differed by up to a quarter, and small ones and their asymmetries by more.", "Any hyperfine field from the 4f moments of Dy is left out.", "The remaining notes are on the crystal's structure and ground state.", "Dy is calculated as trivalent, with its 4f electrons held in the core, so their moment and levels are left out. Its PAW file is pslibrary's, regenerated with an added f projector that was set by agreement with VASP."], "caution": "Some of these results are doubtful; see the notes after them.", "values": {"sites": {"Dy": {"Vzz_1e21_V_per_m2": null}, "V": {"Vzz_1e21_V_per_m2": 5.56, "asymmetry": 0.89, "isotope": "51V", "quadrupole_coupling_size_MHz": 7.0, "highest_NQR_line_MHz": 1.37}, "B1": {"Vzz_1e21_V_per_m2": -0.47, "asymmetry": 0.1, "Vzz_axis": "at 36° to its shortest bond (to B)", "isotope": "11B", "quadrupole_coupling_size_MHz": 0.464, "highest_NQR_line_MHz": 0.232}, "B2": {"Vzz_1e21_V_per_m2": -0.37, "asymmetry": 0.04, "Vzz_axis": "at 16° to its shortest bond (to B)", "isotope": "11B", "quadrupole_coupling_size_MHz": 0.359, "highest_NQR_line_MHz": 0.179}, "B3": {"Vzz_1e21_V_per_m2": -0.46, "asymmetry": 0.22, "Vzz_axis": "at 43° to its shortest bond (to B)", "isotope": "11B", "quadrupole_coupling_size_MHz": 0.447, "highest_NQR_line_MHz": 0.226}, "B4": {"Vzz_1e21_V_per_m2": -0.41, "asymmetry": 1.0, "isotope": "11B", "quadrupole_coupling_size_MHz": 0.398, "highest_NQR_line_MHz": 0.229}}}, "structure": {"cell": {"a": 5.997, "b": 11.607, "c": 3.435}, "sites": [["Dy", "4g", 0.124, 0.1515, 0], ["V", "4g", 0.1268, 0.4173, 0], ["B", "4h", 0.0234, 0.6918, 0.5], ["B", "4h", 0.1146, 0.5473, 0.5], ["B", "4h", 0.1362, 0.9675, 0.5], ["B", "4h", 0.2145, 0.8146, 0.5]], "relaxed_in": "r²SCAN", "starting_structure": "a calculated one from the Materials Project"}, "ground_state": {"method": "r²SCAN", "program": "our DFT code", "energy_above_hull_meV_per_atom": 0, "magnetic_order_without_4f_moments": "none"}, "notes_on_the_results": {"notes": ["In 10²¹ V/m², Vzz comes out as −6.69 (asymmetry 0.74) at Dy. That isn't given as a value, since the 4f electrons are frozen as a round shell, which leaves out their own gradient.", "By Löwdin's projections, B1's p orbital along the axis of Vzz holds 0.88 electrons, and the two across it 0.86 each on average; B3's p orbital along the axis of Vzz holds 0.87 electrons, and the two across it 0.86 each on average; B4's p orbital along the axis of Vzz holds 0.86 electrons, and the two across it 0.86 each on average. These counts move charge from anions to cations, so they compare only between sites with like neighbours, and to about 0.03 electron. In our tests an imbalance of under 0.2 electron followed the gradient poorly.", "At V, a coarser mesh of k-points may change the gradient by up to a quarter, or by 0.04 × 10²¹ V/m² where it is small.", "Where the asymmetry is near 1, Vzz's sign and axis say little."]}, "run_times": {"this_property": ["Our DFT code, r²SCAN single point with electric field gradients, 2 runs (24 atoms): 14 s (360 k-points) and 20 s (784 k-points) on 16 vCPUs (AMD EPYC).", "Our DFT code, r²SCAN single point (24 atoms, 360 k-points): 22 s on 16 vCPUs (AMD EPYC).", "Together these used 15 vCPU-minutes."]}}